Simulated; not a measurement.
{"formula": "Y8SiSe4S3", "space_group": "R-3m", "property": "surface energy and work function", "of": {"face": "(1 0 -1 1)", "terminations": ["half a plane of Se2S2, with 2 Y at 1.60 Å beneath it as cut", "half a plane of Se2S2, with 2 Y at 1.60 Å beneath it as cut"]}, "method": {"name": "r²SCAN on a slab", "program": "dft", "known_error": "In our r²SCAN tests, work functions were 0.2 eV too low on average and up to 0.7 (37 faces of 16 crystals), and five elements' mean surface energies within 21% of measurement; compounds' are untested."}, "notes": ["The surface stress is rough: in our test on one face of a metal, it went from 0.8 to 1.9 N/m with the mesh and the thickness.", "The cut leaves half of one plane on each side, and a face that ends in a whole plane can have very different values.", "The cut breaks 10.6 Y–S (2.76 to 2.78 Å) and 10.6 Y–Se (2.92 to 2.94 Å) bonds per nm², for the two new faces together.", "The slab's two sides end in the same planes, but their atoms may lie differently, so its energy and stress are their means, and any pair of numbers has one for each.", "The slab is bare and stoichiometric. A learned potential (PET-OMat) chose its cut and starting positions, from which r²SCAN relaxed it, with its middle held. A reconstruction may have been missed, and no other thickness was tried."], "values": {"mean_surface_energy_J_per_m2": 1.15, "work_function_eV": [4.35, 4.35], "mean_tensile_surface_stress_averaged_over_directions_N_per_m": 0.9, "outer_atoms_move_out_from_slab_middle_A": [{"S": -0.16, "Se": -0.03}, {"S": -0.16, "Se": -0.02}]}, "structure": {"cell": {"a": 8.004, "c": 19.969}, "sites": [["Y", "6c", 0, 0, 0.2576], ["Y", "18h", 0.1656, 0.8344, 0.0766], ["Si", "3a", 0, 0, 0], ["Se", "3b", 0, 0, 0.5], ["Se", "9d", 0.5, 0, 0.5], ["S", "9e", 0.5, 0, 0]], "relaxed_in": "r²SCAN", "starting_structure": "a calculated one from the Alexandria database", "slab": {"atoms": 32, "thickness_A": 13.1, "surface_cell": {"a": 8.0, "b": 8.1, "gamma": 119.6}}}, "ground_state": {"method": "r²SCAN", "program": "dft", "energy_above_hull_meV_per_atom": 3, "magnetic_order": "none"}, "notes_on_the_results": {"notes": ["Another cut of this face gives 1.37 J/m², as the mean of its two sides.", "Another cut of this face gives 1.23 J/m², as the mean of its two sides."]}, "run_times": {"this_property": ["The learned potential PET-OMat, first guess at the structure, which DFT may not use (16 atoms): 8 s on 4 vCPUs (Intel Xeon).", "The learned potential PET-OMat, screening and relaxations of candidate slabs, 3 runs (at most 112 atoms): from 39 s (1 face) to 2.5 min (13 faces) on 16 vCPUs (AMD EPYC), summing to 4.0 min.", "r²SCAN relaxation in a fixed cell, 6 runs (32 atoms, 25 k-points, cell with vacuum): from 23 s (7 steps) to 1.8 min (5 steps) on 16 vCPUs, summing to 7.6 min.", "r²SCAN single point, 9 runs: from 34 s to 88 s (both of those: 32 atoms, 49 k-points, cell with vacuum) on 16 vCPUs, summing to 7.6 min.", "Together these used 5.2 vCPU-hours.", "These runs were for 6 cuts of its faces together."]}}